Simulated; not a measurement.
{"formula": "KBaSbO4", "space_group": "I4mm", "property": "band gap under pressure", "method": {"name": "r²SCAN, from cells of slightly less and more volume with the shape and atoms relaxed, at 0 K", "program": "dft", "known_error": "In our tests of r²SCAN on nine mostly stiff crystals without moments, the gap's dE/d ln V was on average 1.0 eV from the measured one and its dE/dP 7 meV per GPa, though a soft crystal's error per GPa can be many times that."}, "notes": ["The slopes leave out spin–orbit coupling, which can change them.", "The remaining notes are on the crystal's structure and ground state.", "The gap in r²SCAN is typically 20 to 30% too narrow, by our tests."], "structure": {"cell": {"a": 4.058, "c": 13.243}, "sites": [["K", "2a", 0, 0, 0], ["Ba", "2a", 0, 0, 0.3024], ["Sb", "2a", 0, 0, 0.6442], ["O", "2a", 0, 0, 0.4995], ["O", "2a", 0, 0, 0.7931], ["O", "4b", 0, 0.5, 0.1535]], "relaxed_in": "r²SCAN", "starting_structure": "a guess, made by putting other elements into another crystal's structure, and relaxing or resizing it with learned potentials"}, "values": {"gap_slope_with_pressure_meV_per_GPa": 71.3, "gap_slope_with_log_volume_eV": -6.84, "least_direct_gap_slope_with_log_volume_eV": -7.17, "hydrostatic_bulk_modulus_GPa": 96.0}, "ground_state": {"method": "r²SCAN", "program": "dft", "energy_above_hull_meV_per_atom": 0, "band_gap_eV": 2.81, "band_gap_with_spin_orbit_eV": 2.81, "magnetic_order": "none"}, "notes_on_the_results": {"notes": ["With 2% less and more volume (steps of 0.02 in ln V), and the shape and atoms relaxed, the pressure changes by +2.04 and −1.80 GPa, which is a bulk modulus of 96.0 GPa. Each 1% of volume changes a by 0.32% and c by 0.37%.", "The r²SCAN gap changes by +141 meV when squeezed and by −132 meV when stretched, so dE/d ln V is −6.84 eV and dE/dP is 71.3 meV per GPa.", "The least direct gap changes by +148 meV when squeezed and by −139 meV when stretched, so its dE/d ln V is −7.17 eV and its dE/dP is 74.7 meV per GPa."]}, "run_times": {"this_property": ["r²SCAN relaxation in a fixed cell, 5 runs (7 atoms, 400 k-points): from 13 s (2 steps) to 42 s (5 steps) on 4 vCPUs (Intel Xeon), summing to 2.4 min.", "r²SCAN single point with band energies, 3 runs (7 atoms, 100 k-points, bands at 39 k-points): 12 s each on 4 vCPUs (Intel Xeon), summing to 36 s.", "Together these used 12 vCPU-minutes."]}}